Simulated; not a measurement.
{"formula": "NbV8Al2", "space_group": "C2/m", "property": "plasma frequency and Fermi velocity", "method": {"name": "r²SCAN", "program": "The DFT code and BoltzTraP2 26.3.1", "known_error": "In our tests on 28 metals, its plasma frequencies missed the measured ones by 13% in the median and were mostly too high, most of all in the magnets Fe and FeSn, at 1.7 and 2.6 times the measured."}, "notes": ["BoltzTraP2 interpolated the bands from 3818 irreducible k-points. The sums over the Fermi surface are at 300 K, without spin–orbit coupling. The plasma frequency is Drude's, unscreened. All electrons are taken to have one mean free path λ, which isn't calculated. Correlations that make electrons heavier are left out.", "These are the figures of the magnetic order that is given, and can change much with that order.", "The remaining notes are on the crystal's structure and ground state.", "r²SCAN can give a metal moments that are too large, or that the real one lacks, and can choose the wrong order."], "structure": {"cell": {"a": 14.433, "b": 4.222, "c": 5.193, "beta": 89.63}, "sites": [["Nb", "2a", 0, 0, 0], ["V", "4i", 0.0922, 0, 0.4538], ["V", "4i", 0.1789, 0, 0.9275], ["V", "4i", 0.3591, 0, 0.8139], ["V", "4i", 0.4578, 0, 0.2722], ["Al", "4i", 0.2763, 0, 0.3545]], "relaxed_in": "r²SCAN", "starting_structure": "a calculated one from the Alexandria database"}, "values": {"plasma_frequency_eV": 1.82, "rms_fermi_velocity_1e5_m_per_s": 1.47, "resistivity_times_mean_free_path_1e-16_ohm_m2": 24.0, "lowest_plasma_frequency_eV": 1.59, "highest_plasma_frequency_eV": 2.1, "resistivity_times_mean_free_path_along_best_axis_1e-16_ohm_m2": 19.8, "resistivity_times_mean_free_path_along_worst_axis_1e-16_ohm_m2": 29.7}, "ground_state": {"method": "r²SCAN", "program": "dft", "energy_above_hull_meV_per_atom": 125, "magnetic_order": "antiferromagnetic"}, "notes_on_the_results": {"notes": ["The plasma frequency is 2.10 eV at 31° from [101], 1.72 along b and 1.59 at 20° from [10−1], with a root mean square of 1.82. On their own k-mesh, these sums have 0.84 states per eV and atom at the Fermi level.", "The resistivity times λ is 19.8 × 10⁻¹⁶ Ω m² at 28° from [101], 24.6 along b and 29.7 at 22° from [10−1], with a harmonic mean of 24.0."]}, "run_times": {"this_property": ["r²SCAN single point with band energies, 22 runs (22 atoms, 288 k-points, spin-polarised): from 66 s to 4.7 min (both of those: bands at 342 k-points) on 16 vCPUs, summing to 63 min.", "BoltzTraP2, band interpolation and Boltzmann transport, 4 runs (22 atoms, 26 bands): from 4 s (85 irreducible k-points) to 11 s (1,366 irreducible k-points) on 4 vCPUs (Intel Xeon), summing to 26 s.", "BoltzTraP2, band interpolation and Boltzmann transport (22 atoms, 26 bands, 3,818 irreducible k-points): 43 s on 32 vCPUs (Intel Xeon).", "Together these used 17 vCPU-hours."]}}